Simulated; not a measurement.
{"formula": "Sc6SiS4", "space_group": "Cmcm", "property": "optical response and colour of a metal", "method": {"name": "r²SCAN", "program": "dft", "known_error": "In our tests on 21 metals, its reflectance near 633 nm missed the measured one by 4 percentage points in the median, but by 19 to 28 in copper, TiN and AuAl₂, and in an earlier test by 38 in VN."}, "notes": ["The spectrum is that of independent particles, without local fields or spin–orbit coupling. The free electrons' damping isn't calculated, but taken as 0.1 eV. The transitions between bands are smeared by 0.1 eV, and their lifetimes, which would smooth peaks and dips, are left out.", "A reflectance is a flat surface's at normal incidence, and the colour is that of its mirror reflection in daylight. They and ε are means over polarisations. The film is free-standing and has that mean ε, and the sunlight is AM1.5G. The sphere is far smaller than the wavelength, and a value for a range is a mean over photon energy. The dip is the lowest clear local minimum from 390 to 750 nm, and its place is only rough.", "The lowest plasmon is taken as the first energy at which ε₁ rises through zero with an ε₂ under 2, or under 5 if that zero is sharp. The strongest peak of energy loss can lie far higher. Over 8 eV ε₁ often grazes zero, so the plasmon can be many eV wide, and another zero could have counted. Its energy hasn't been tested against measurement."], "caution": "The crystal's structure or ground state is in some doubt; see the notes after the results.", "structure": {"cell": {"a": 3.703, "b": 12.047, "c": 18.392}, "sites": [["Sc", "4a", 0, 0, 0], ["Sc", "4c", 0, 0.169, 0.25], ["Sc", "8f", 0, 0.2732, 0.5879], ["Sc", "8f", 0, 0.4501, 0.166], ["Si", "4c", 0, 0.8312, 0.25], ["S", "8f", 0, 0.0884, 0.1253], ["S", "8f", 0, 0.3611, 0.0412]], "relaxed_in": "r²SCAN", "starting_structure": "a calculated one from the Alexandria database"}, "values": {"unscreened_plasma_energy_of_free_electrons_eV": 2.23, "least_unscreened_plasma_energy_over_polarisations_eV": 1.89, "polarisation_of_plasmon_and_onset": "along b", "lowest_plasmon_eV": 18.67, "interband_onset_eV": null, "reflectance_percent": {"450 nm": 38, "550 nm": 37, "633 nm": 52, "650 nm": 54}, "permittivity_at_633_nm": {"ε1": -4.2, "ε2": 8.1}, "dip_in_reflectance": {"wavelength_nm": 530, "reflectance_percent": 36}, "interband_ε2": {"0.5 eV": 69, "0.75 eV": 37, "1 eV": 31, "1.25 eV": 25, "1.5 eV": 17, "2 eV": 7.7, "3 eV": 5.4, "5 eV": 5.9}, "plasmonic_quality_−ε1/ε2_at_633_nm": 0.52, "colour_CIELAB": {"L*": 70, "a*": 9, "b*": 4, "C*": 10}, "sunlight_absorbed_by_an_opaque_piece_percent": 45, "daylight_through_a_10_nm_film_percent": 50, "width_of_hyperbolic_range_eV": 0.0, "absorption_of_a_small_sphere_in_water_um2_per_um3": {"400 to 700 nm": 31, "700 to 1350 nm": 7.7}, "mean_interband_ε2_from_800_to_2500_nm": 32}, "ground_state": {"method": "r²SCAN", "program": "dft", "energy_above_hull_meV_per_atom": 18, "magnetic_order": "none", "kind_of_order_is_decided_in_this_method": false}, "notes_on_the_results": {"notes": ["The free electrons' plasma energy is 2.23 eV (2.2 along a, 2.5 along b and 1.9 along c). The plasmon is given for light polarised along b, where the crystal conducts best. That polarisation's ε₁ first rises through zero at 2.22 eV, but with an ε₂ of 7.1 that is too damped to count as a plasmon. The lowest zero that is sharp, or has little loss, is the plasmon at 18.67 eV.", "Up to 8 eV, the mean ε₂ of the transitions between bands has a local peak of 6.4 at 6.9 eV. For light polarised along b, the ε₂ of the transitions between bands is already over 1 at 0.3 eV, the lowest energy that is looked at, so no onset is given. A clear window, in which it stays under 1 just above the plasmon, is looked for only where the plasmon lies under 5 eV.", "At 633 nm, by axis, ε is −2.5 + 7.4i along a, −2.5 + 8.0i along b and −7.6 + 8.8i along c. Depending on the polarisation, it reflects 46% along a, 46% along b and 63% along c, a contrast of 17 points.", "Between 0.5 and 5 eV, a small sphere of it in water absorbs with its most prominent peak at 2.96 eV, where its cross-section for each volume is 41 μm² per μm³ and ε is −0.79 + 5.6i for the polarisation that absorbs most. The sphere's plasmon needs ε₁ near −3.5 and a small ε₂.", "From 7.05 eV to 7.85 eV, ε₁ is negative for one polarisation and positive for another, and that is the widest of several such stretches. But to count as hyperbolic it has to be larger in size than ε₂ in both, and no such range is 0.05 eV wide. Within that stretch it comes nearest at 7.53 eV, where ε is −0.70 + 5.8i along a, 0.06 + 5.7i along b and 0.68 + 5.9i along c.", "The remaining notes are on the crystal's structure and ground state.", "The magnetic order is undecided, since the lowest states are too close to rank with confidence."]}, "run_times": {"this_property": ["r²SCAN single point with independent-particle optics (22 atoms, 160 k-points, 179 empty bands): 74 min on 16 vCPUs (AMD EPYC)."]}}